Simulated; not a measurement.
{"formula": "Ni2TiAl", "space_group": "Fm-3m", "property": "relaxed structure and ground state", "method": {"name": "BEEF-vdW", "program": "VASP 6.6.1", "in_general": "The crystal is relaxed with density functional theory in VASP, a plane-wave PAW code, using BEEF-vdW, a nonlocal van der Waals functional that was trained on molecules, solids and surfaces, with spin. DFT starts from a learned potential's guess (PET-MAD or PET-OMat) where that lies near the starting structure, and from the starting structure too where the guess goes far. A few collinear magnetic orders are tried wherever a moment survives, and the relaxation keeps the starting symmetry unless such an order lowers it. All this is at 0 K, for perfectly ordered crystals, without zero-point energy, spin–orbit coupling or a Hubbard U. VASP gives the energies, forces and stresses, and our own optimiser moves the atoms and the cell, with the stress corrected for the finite cutoff."}, "structure": {"cell": {"a": 5.916}, "sites": [["Ni", "8c", 0.25, 0.25, 0.25], ["Ti", "4a", 0, 0, 0], ["Al", "4b", 0.5, 0.5, 0.5]], "relaxed_in": "BEEF-vdW", "starting_structure": "a calculated one from the Materials Project", "before_relaxation": {"space_group": "Fm-3m", "cell": {"a": 5.845}, "sites": [["Ni", "8c", 0.25, 0.25, 0.25], ["Ti", "4a", 0, 0, 0], ["Al", "4b", 0.5, 0.5, 0.5]]}}, "values": {"volume_Å3_per_atom": 12.94, "density_g_per_cm3": 6.17, "formation_energy_eV_per_atom": -0.621, "band_gap_eV": 0.0, "magnetic_order": "none"}, "notes_on_the_results": {"notes": ["Relaxed Ni₂TiAl: space group Fm-3m, 4 atoms in the primitive cell, 12.94 Å³ per atom, 6.17 g/cm³", "Neighbours: Ni has 4 Al at 2.56 Å, 4 Ti at 2.56 Å and 6 Ni at 2.96 Å. Ti has 8 Ni at 2.56 Å and 6 Al at 2.96 Å. Al has 8 Ni at 2.56 Å and 6 Ti at 2.96 Å.", "Formation energy: −0.621 eV per atom, from ferromagnetic fcc Ni (space group Fm-3m), hcp Ti (space group P6_3/mmc) and fcc Al (space group Fm-3m).", "Magnetism: no moments. No lower state came from starting with parallel or opposed spins.", "Band gap (BEEF-vdW): none, so it is a metal. The density of states at the Fermi level, averaged over about 0.1 eV, is 0.92 per eV per atom."]}, "run_times": {"this_calculation": ["VASP, BEEF-vdW single point, 9 runs (light settings): from 19 s (4 atoms, 432 k-points) to 4.1 min (8 atoms, 216 k-points, spin-polarised) on 16 vCPUs, summing to 12 min.", "The learned potential PET-OMat, finite-difference Hessian to precondition DFT's relaxation, 2 runs (4 atoms): 9 s each on 4 vCPUs (Intel Xeon).", "VASP, BEEF-vdW relaxation, 2 runs (4 atoms, 3 steps): 70 s (7×7×7 k-mesh) and 2.4 min (13×13×13 k-mesh) on 16 vCPUs (AMD EPYC).", "VASP, BEEF-vdW single point with band energies (4 atoms, 1,024 k-points, bands at 83 k-points): 69 s on 16 vCPUs (AMD EPYC).", "Together these used 4.6 vCPU-hours."]}}